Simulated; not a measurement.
{"formula": "La2TiO5", "space_group": "Pnma", "property": "point defect", "of": {"defect": "F on O's site", "site": ["O", "4c", 0.4915, 0.25, 0.102]}, "method": {"name": "r²SCAN supercell at one k-point, searched from several starting structures in PBEsol, corrected for its size, and set against HSE06's band edges", "program": "VASP 6.6.1, with our DFT code for the band edges and the permittivity, and pydefect 0.10.1 for the correction", "known_error": "Twenty donors' levels were 0.15 eV from measured ones on average, but the seven deeper than 0.1 eV were 0.4 off and the worst 1.4; formation energies were 0.5 eV off for Schottky and Frenkel pairs, nearly all in halides, and a like calculation of neutral oxygen vacancies was 0.8 eV off."}, "notes": ["Only the nearest neighbours are listed, so longer bonds may be left out. In such a compound of Ti, HSE06's gap may be too wide as well as too narrow, and the levels' depths err with it. The edges' error also passes into the formation energies of charged states, and of those with a shallow or localised carrier.", "The remaining notes are on the crystal's structure and ground state.", "In a wide-gap oxide of Ti, V, Nb, Ta, Mo or W, the gap in r²SCAN is typically 0 to 15% below the measured edge of absorption, by our tests."], "caution": "Some of these results are doubtful; see the notes after them.", "structure": {"cell": {"a": 11.038, "b": 3.929, "c": 11.431}, "sites": [["La", "4c", 0.096, 0.25, 0.2157], ["La", "4c", 0.1364, 0.25, 0.5608], ["Ti", "4c", 0.1935, 0.25, 0.8722], ["O", "4c", 0.0385, 0.25, 0.8299], ["O", "4c", 0.2264, 0.25, 0.0337], ["O", "4c", 0.2618, 0.25, 0.3758], ["O", "4c", 0.2811, 0.25, 0.7298], ["O", "4c", 0.4915, 0.25, 0.102]], "relaxed_in": "r²SCAN", "starting_structure": "a measured one from the Crystallography Open Database"}, "values": {"host_band_gap_eV": 5.12, "stable_charges": [1], "further_charges_may_be_stable": true, "transition_levels": [], "formation_energy_with_fermi_level_at_valence_band_top_eV": {"+1": -3.65}, "formation_energy_with_fermi_level_in_mid_gap_eV": -1.09, "growth_for_these_energies": {"favours_the_defect": "most", "chemical_potentials_from_elements_at_0_K_eV": {"F": -5.57, "O": -4.91}, "in_equilibrium_with": ["solid LaOF from the Materials Project", "solid LaTiO₃ from the Materials Project"]}}, "ground_state": {"method": "r²SCAN", "program": "our DFT code", "energy_above_hull_meV_per_atom": 0, "magnetic_order": "none"}, "notes_on_the_results": {"notes": ["Charges from +1 to −1 were calculated, in a supercell of 96 atoms whose images lie 11.0 Å apart. There, at one mean-value k-point, away from Γ, VASP relaxed twelve defect structures with PBEsol, and then, with r²SCAN, the best at each charge that the defect held. A relaxation stops, often at its first step in the second functional, once it is predicted to gain under 4 meV more in the first or 8 meV in the second, and that gain is counted. One that runs out of steps may have up to 50 meV left. The size correction (after Kumagai and Oba) uses a static permittivity of 15 to 72 by axis. Of three sites it is on the one that is lowest at a charge of +1, by 0.27 and 0.36 eV in PBEsol. Its other charges were started only there, and on another site its levels may differ. Of the five sites that O has, only three were calculated.", "Aligned by the mean electrostatic potential, HSE06's valence-band top lies 0.69 eV below r²SCAN's, and its conduction-band bottom 0.60 eV above r²SCAN's, whose gap is 3.84 eV with the supercell's settings. Unless it is said below, a deep level stays put while those edges move, so its depth changes by that edge's shift.", "It isn't known whether the defect can turn negative.", "At a charge of +1, it has 4 La at 2.52 to 2.61 Å and 4 O at 2.91 to 3.04 Å, where O had 4 La at 2.38 to 2.46 Å and 4 O at 2.99 to 3.05 Å. At a charge of 0 the defect has the localised electron. 84% of its orbital is on one Ti. The Ti's 5 bonds to O, of 1.78 to 2.05 Å, lengthen by between 0.05 and 0.12 Å.", "The following capture's numbers are only for information, and aren't settled, since the energy of one of its two charges isn't. At a charge of 0 the defect can capture a hole from the valence-band top, which frees 4.28 eV. The atoms then move, by 2.1 amu^½ Å in mass-weighted distance, and give 1.06 eV to phonons, so the emission peaks at 3.22 eV. Of that relaxation, 0.33 eV is the correction for the cell's size, mostly for the ions' polarisation beyond it. The motion and its forces are only those within the cell. By the forces that set off that motion, the phonons' mean energy is 72 meV, and so the Huang–Rhys factor is 15. That makes the band 0.65 eV wide at half its height in the cold, and 0.69 eV at 300 K. The two states' parabolas cross 2.4 eV up, which is the classical barrier to capture without light. Any error in HSE06's gap passes into these energies.", "At a charge of −1 the extra electrons spread widely from each of the search's usual starting structures that settled in PBEsol, whose conduction band lies too low. So four distorted starting structures were relaxed again at a k-point where that band lies 0.18 eV higher. None gave a settled structure with those electrons localised in the gap. A DX centre isn't ruled out.", "An electron traps itself beside it by 0.85 eV, and in the perfect crystal by 0.76 eV, so the defect hardly binds it, and the energy and levels at a charge of 0 aren't counted.", "These numbers aren't settled, and are only for information. With the Fermi level at the valence-band top, the formation energy came out at 0.63 eV at a charge of 0. A localised carrier's energy is from an orbital of the distorted cell without it, and moves with its band edge from r²SCAN to HSE06. Counted from the valence-band top, the runs put the level (+1/0) at 4.28 eV.", "F₂ and O₂ are taken as no richer than at 1000 K and 1 bar, and all else is at 0 K. With the Fermi level less than 3.65 eV above the valence-band top its energy is below zero, so it would form until it had pushed the Fermi level back."]}, "run_times": {"this_property": ["Our DFT code, r²SCAN single point (32 atoms, 20 k-points): 21 s on 4 vCPUs (AMD EPYC).", "Our DFT code, HSE06 single point with band energies (32 atoms, 12 k-points, bands at 2 k-points): 4.9 min on 16 vCPUs (AMD EPYC).", "Our DFT code, r²SCAN single point with band energies (32 atoms, 48 k-points, bands at 4 k-points): 12 s on 16 vCPUs (AMD EPYC).", "Our DFT code, r²SCAN DFPT Γ-point phonons, permittivity and Born charges with their ground state (32 atoms, 20 k-points, further k-points of its own for the field's response): 1.9 min on 16 vCPUs (AMD EPYC).", "pydefect, finite-size charge corrections, 15 runs: 2 to 6 s each on 4 vCPUs, summing to 65 s.", "Its runs, timed or not, include those on the perfect crystal, and any on an element, but not those behind its hull of competing phases."]}}